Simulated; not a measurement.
{"formula": "LiLaTl2", "space_group": "Fm-3m", "property": "optical response and colour of a metal", "method": {"name": "r²SCAN", "program": "dft", "known_error": "In our tests on 21 metals, its reflectance near 633 nm missed the measured one by 4 percentage points in the median, but by 19 to 28 in copper, TiN and AuAl₂, and in an earlier test by 38 in VN."}, "notes": ["The spectrum is that of independent particles, without local fields or spin–orbit coupling. The free electrons' damping isn't calculated, but taken as 0.1 eV. The transitions between bands are smeared by 0.1 eV, and their lifetimes, which would smooth peaks and dips, are left out.", "A reflectance is a flat surface's at normal incidence, and the colour is that of its mirror reflection in daylight. They and ε are means over polarisations. The film is free-standing and has that mean ε, and the sunlight is AM1.5G. The sphere is far smaller than the wavelength, and a value for a range is a mean over photon energy. The dip is the lowest clear local minimum from 390 to 750 nm, and its place is only rough.", "r²SCAN misplaces the f levels of La, so the transitions from or to them are unreliable.", "The lowest plasmon is taken as the first energy at which ε₁ rises through zero with an ε₂ under 2, or under 5 if that zero is sharp. The strongest peak of energy loss can lie far higher. Over 8 eV ε₁ often grazes zero, so the plasmon can be many eV wide, and another zero could have counted. Its energy hasn't been tested against measurement."], "caution": "The crystal's structure or ground state is in some doubt; see the notes after the results.", "structure": {"cell": {"a": 7.554}, "sites": [["Li", "4a", 0, 0, 0], ["La", "4b", 0.5, 0.5, 0.5], ["Tl", "8c", 0.25, 0.25, 0.25]], "relaxed_in": "r²SCAN", "starting_structure": "a calculated one from the Materials Project"}, "values": {"unscreened_plasma_energy_of_free_electrons_eV": 4.95, "lowest_plasmon_eV": 10.87, "interband_onset_eV": null, "reflectance_percent": {"450 nm": 62, "550 nm": 57, "633 nm": 63, "650 nm": 64}, "permittivity_at_633_nm": {"ε1": -8.5, "ε2": 15}, "dip_in_reflectance": {"wavelength_nm": 520, "reflectance_percent": 57}, "interband_ε2": {"0.5 eV": 64, "0.75 eV": 51, "1 eV": 30, "1.25 eV": 23, "1.5 eV": 25, "2 eV": 15, "3 eV": 8.5, "5 eV": 3.0}, "plasmonic_quality_−ε1/ε2_at_633_nm": 0.55, "colour_CIELAB": {"L*": 81, "a*": 4, "b*": -2, "C*": 4}, "sunlight_absorbed_by_an_opaque_piece_percent": 34, "daylight_through_a_10_nm_film_percent": 28, "absorption_of_a_small_sphere_in_water_um2_per_um3": {"400 to 700 nm": 20, "700 to 1350 nm": 5.0}, "mean_interband_ε2_from_800_to_2500_nm": 37}, "ground_state": {"method": "r²SCAN", "program": "dft", "energy_above_hull_meV_per_atom": 27, "magnetic_order": "none"}, "notes_on_the_results": {"notes": ["With the transitions between bands, the lowest plasmon lies at 10.87 eV, where the mean ε₁ rises through zero and ε₂, with the free electrons' part, is 0.42.", "Up to 8 eV, the mean ε₂ of the transitions between bands has a local peak of 2.9 at 7.3 eV. It is already over 1 at 0.3 eV, the lowest energy that is looked at, so no onset is given. A clear window, in which it stays under 1 just above the plasmon, is looked for only where the plasmon lies under 5 eV.", "The absorption of a small sphere of it in water has no strong, clear peak between 0.5 and 5 eV, but rises to 177 μm² per μm³ by 5 eV. The sphere's plasmon needs ε₁ near −3.5 and a small ε₂.", "The remaining notes are on the crystal's structure and ground state.", "The crystal lies 27 meV per atom above another structure of this formula, one built by analogy with a form of LiLaGe₂, in space group Pnma.", "Spin–orbit coupling takes the ground state's density of states at the Fermi level from 0.38 to 0.24 per eV per atom."]}, "run_times": {"this_property": ["r²SCAN single point with independent-particle optics (4 atoms, 8×8×8 k-mesh, 64 bands, k·p interpolation between the k-points): 29 s on 4 vCPUs (Intel Xeon)."]}}